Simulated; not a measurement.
{"formula": "VP2Se6", "space_group": "R3", "property": "altermagnetism and spin splitting", "method": {"name": "r²SCAN+rVV10", "program": "dft", "known_error": "Its classing of a given order agreed with a second analysis for all 137 antiferromagnets in our tests, so it is as sure as the calculated order and structure."}, "notes": ["The remaining notes are on the crystal's structure and ground state.", "r²SCAN+rVV10 can give a metal moments that are too large, or that the real one lacks, and can choose the wrong order."], "caution": "The crystal's structure or ground state is in some doubt; see the notes after the results.", "structure": {"cell": {"a": 6.236, "c": 19.621}, "sites": [["V", "3a", 0, 0, 0], ["P", "3a", 0, 0, 0.2773], ["P", "3a", 0, 0, 0.3884], ["Se", "9b", 0.021, 0.3608, 0.7502], ["Se", "9b", 0.0222, 0.6608, 0.583]], "relaxed_in": "r²SCAN+rVV10", "starting_structure": "a calculated one from the Alexandria database"}, "values": {"is_altermagnet": false}, "ground_state": {"method": "r²SCAN+rVV10", "program": "dft", "energy_above_hull_meV_per_atom": 14, "magnetic_order": "antiferromagnetic"}, "notes_on_the_results": {"notes": ["In the calculated order, spins are parallel out to 6.24 Å, and opposed in half of the V–V pairs at 7.47 Å and in half at 9.73 Å. The real crystal's pattern can be another.", "It isn't an altermagnet, since a translation takes one spin's atoms to the other's, which makes the two spins' bands the same at every k-point. None of the orders that were searched is one.", "The remaining notes are on the crystal's structure and ground state.", "Against the structure on which the magnetic orders were first compared, the lowest one's relaxation strains the crystal by up to 1.1% and shifts atoms by up to 0.12 Å.", "The V ions lie on a symmetry axis and, by a rough count from the net moment, may have their d level partly filled, and no run started from a Jahn–Teller distortion that alternates from ion to ion. So r²SCAN+rVV10 could have missed a gap that needs such a distortion, or an order of the orbitals or charges.", "The ground state's bands, in r²SCAN+rVV10, touch or overlap only slightly, and that functional can close a real gap."]}}